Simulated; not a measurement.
{"step": "CHCHCCH* → CHCHC* + CH*", "face": "NiSi(010)", "about": "Part of a network of reactions for the thermal atomic layer deposition of NiSi on itself. The slab was cut from the crystal at rev-vdW-DF2's lattice (a = 5.156, b = 3.364, c = 5.600 Å), and is 6.7 Å thick, with its lowest 40% of atoms held and Ni and Si outermost. In rev-vdW-DF2 its surface energy is 16% above that of the lowest face that was tried, (111), at chemical potentials midway between those of the film's equilibria with its two neighbouring solids. In rev-vdW-DF2's tests of this slab with Cl, CO and an adatom, a finer k-mesh than the energies' moved an energy of adsorption by up to 0.01 eV (0.9%), a wider cell (where the site was the same) by 0.05 eV (3.9%), and more held layers by 0.03 eV (2.3%), where the percentages are of those energies' mean size. Large adsorbates in the wide cell also shift the top atoms sideways, by up to 0.5 Å, which those tests don't cover. ", "method": "Plane-wave PAW DFT in our DFT code. rev-vdW-DF2 made the structures and vibrations, from starts that learned potentials proposed, and r²SCAN+rVV10, optB88-vdW and RPBE are single points on those structures. optB88-vdW is close kin to rev-vdW-DF2, so their agreement shows little, and RPBE has no dispersion, so it binds large fragments too weakly. A star marks what is adsorbed. Each fragment is alone in its cell on a clean face, where a film that grows is crowded and rough. Energies are electronic, with no zero-point energy unless they say so. The slab is Ni40Si40, with its lowest 32 atoms held, in a cell of 1.16 nm² by 22.5 Å, with a dipole correction. Its k-mesh is 2×2 shifted for structures and 3×3 shifted for energies, which are extrapolated from a Gaussian smearing of 0.2 eV. Each energy had a search for lower electronic states. rev-vdW-DF2's also tested for a magnet, and the other methods have spin only where it found one. Wavenumbers are with the slab held still, so by the reduced mass the stretch of a bond to one of its atoms is too low, by up to about half where that atom is much the lighter. Reactants and products are each at their lowest found, and apart, from runs that aren't among those timed here. Atoms count as bonded within 1.22 times the sum of their covalent radii plus 0.1 Å, and hollows of different stacking aren't told apart.", "search": "The learned potential PET-MAD began 18 scans and 40 guesses with the bonds half made, and refined the lowest, which it also tried at 24 other places. Another learned potential climbed from 32 copies of the lowest tops. DFT tried 3 of the lowest paths, and a lower one may exist. Moves between sites and conformers are taken to be faster than the step. One calculator jumped between all these structures, which is the likely cause of any warning on its trajectory's energy.", "known_errors": ["Against 15 barriers of small molecules on Ru, Rh, Ir and NiAl, derived from measurements (three are those of functionals that match molecular beams, one of them RPBE), the mean absolute error was 0.41 eV (46% of the mean size) in rev-vdW-DF2, 0.50 (55%) in r²SCAN+rVV10, 0.35 (39%) in optB88-vdW and 0.16 (18%) in RPBE. On average rev-vdW-DF2 put the 7 from the gas 0.56 eV (77%) too low, the 5 splittings on the surface 0.29 eV (31%) too low and the 3 recombinations 0.28 eV (22%) too high. In rev-vdW-DF2, 29 differences between them of over 0.2 eV (0.87 on average) were 58% off, and 86% had the right sign. So rev-vdW-DF2 missed our pass mark (0.2 eV and 25%, with differences under 50% off and 85% right in sign). RPBE met it. Trends between faces are barely tested. No measured case had a halogen, a precursor or a large ligand, or was on Mo or a silicide.", "A random 162 steps were searched again on PET-MAD alone, about three times as hard and from another seed. In rev-vdW-DF2 its top was over 0.1 eV lower (about 14% of a typical barrier) in 24, and that much higher in 11. Only 10 of the lower ones were converged saddles that lead to the products, and those were at most 0.5 eV lower.", "As a test of the program alone, VASP made r²SCAN+rVV10 single points on the same structures for 1099 steps of smaller fragments without spin. Its barriers differed from our DFT code's by a mean 0.004 eV (0.6% of their mean size), and by at most 0.03."], "outcome": "The top is a saddle that was converged on DFT's forces, with a negative curvature along its mode. DFT relaxations from its two sides gave the structures before and after it. Those could stop at 0.05 eV/Å, so either may be a shelf and no true minimum.", "top_above_the_reactants_eV": {"rev-vdW-DF2": 1.78, "r²SCAN+rVV10": 1.85, "optB88-vdW": 1.91, "RPBE": 1.9, "range": "0.13 eV, 7% of their mean size (0.13 eV without RPBE)"}, "reaction_energy_eV": {"rev-vdW-DF2": -0.08, "r²SCAN+rVV10": -0.18, "optB88-vdW": -0.03, "RPBE": 0.07, "range": "0.25 eV, of values near zero (0.15 eV without RPBE)", "signs": "differ, but only by RPBE's"}, "rates": {"about": "By transition-state theory, at kT/h over the highest in free energy of the top and the two sides, with no tunnelling, diffusion or count of equivalent paths. Where two fragments meet, a constant is per site, and is to be multiplied by both coverages. The adsorbate's atoms vibrate harmonically on a rigid slab, with imaginary modes and those under 50 cm⁻¹ raised to that, which understates the entropy of what is loosely bound.", "°C": [200, 300, 400], "forward": {"rev-vdW-DF2_zero_point_change_to_the_top_eV": -0.08, "rev-vdW-DF2_prefactor_over_the_top_at_300_°C_per_s": "4.6e+12", "log10_rate_constant_per_s": {"rev-vdW-DF2": [-5.6, -2.4, -0.1], "r²SCAN+rVV10": [-6.2, -2.9, -0.6], "optB88-vdW": [-6.9, -3.4, -1.0], "RPBE": [-6.8, -3.3, -0.9], "range": [1.3, 1.0, 0.9], "range_without_RPBE": [1.3, 1.0, 0.9]}}, "backward": {"rev-vdW-DF2_zero_point_change_to_the_top_eV": 0.0, "rev-vdW-DF2_prefactor_over_the_top_at_300_°C_per_s": "8.4e+12", "log10_rate_constant_per_s": {"rev-vdW-DF2": [-6.9, -3.4, -1.0], "r²SCAN+rVV10": [-8.6, -4.8, -2.2], "optB88-vdW": [-7.7, -4.1, -1.6], "RPBE": [-6.6, -3.2, -0.7], "range": [2.0, 1.6, 1.5], "range_without_RPBE": [1.7, 1.4, 1.2]}}}, "in_rev-vdW-DF2": {"apart": {"CHCHCCH*": "C to 1 Ni and 1 Si; C to 1 Si (×2)", "CH*": "C to 1 Ni and 2 Si", "CHCHC*": "C to 1 Ni and 2 Si; C to 1 Ni; C to 1 Ni and 1 Si"}, "along_the_path": {"before": {"eV_against_the_top_on_the_structures_mesh": -0.79, "parting_C1–C3_Å": 1.43, "bonded": "C to 1 Ni and 1 Si (×3); C to 1 Ni"}, "top": {"eV_against_the_top_on_the_structures_mesh": 0.0, "parting_C1–C3_Å": 2.04, "bonded": "C to 1 Ni and 2 Si; C to 2 Ni and 1 Si; C to 1 Ni; C to 1 Ni and 1 Si"}, "after": {"eV_against_the_top_on_the_structures_mesh": -0.17, "parting_C1–C3_Å": 2.62, "bonded": "C to 1 Ni and 2 Si; C to 2 Ni and 1 Si; C to 1 Ni; C to 1 Ni and 1 Si"}}, "at_the_top": {"bonds_to_the_slab_Å": {"C1–Si(s)": [1.92, 1.96], "C1–Ni(s)": [2.09], "C3–Si(s)": [1.95], "C3–Ni(s)": [2.0, 2.02], "C4–Ni(s)": [2.14], "C6–Si(s)": [1.88], "C6–Ni(s)": [2.27]}, "own_bonds_Å": {"C1–H2": 1.1, "C3–C4": 1.47, "C4–H5": 1.1, "C4–C6": 1.4, "C6–H7": 1.1}, "bader_charge_e": -2.75, "bader_charges_e": {"C1": -1.32, "H2": 0.07, "C3": -0.8, "C4": -0.06, "H5": 0.05, "C6": -0.74, "H7": 0.05}, "work_function_eV": {"clean": 5.01, "with_it": 4.5}, "d_band_centre_of_the_bonded_atoms_when_clean_eV": -1.77, "largest_move_of_a_slab_atom_Å": 0.25, "wavenumbers_cm-1": "272i 173 274 360 404 443 519 551 558 699 775 865 906 914 992 1118 1253 1331 2997 3000 3020", "structure_Å": "C1 0.00 0.00 0.99; H2 0.02 -0.05 2.08; C3 1.23 1.64 1.00; C4 2.32 1.93 1.93; H5 2.15 2.66 2.73; C6 3.64 1.52 1.68; H7 4.43 1.95 2.31; Si(s) 0.34 -1.70 0.08; Si(s) -1.47 0.74 0.00; Ni(s) 1.74 0.08 -0.17; Si(s) 0.41 3.19 0.14; Ni(s) 2.65 2.50 -0.11; Si(s) 4.01 0.69 0.03"}}, "run_times": ["a search for a fragment's poses with the learned potential PET-MAD (87 atoms): 471 s on 16 vCPUs (AMD EPYC).", "a search for a step's saddles with the learned potential PET-MAD (87 atoms): 788 s on 16 vCPUs (AMD EPYC).", "rev-vdW-DF2 search for a saddle and its ends in our DFT code, with the learned potential PET-MAD choosing the steps (87 atoms): 1,216 s on 16 vCPUs (Intel Xeon).", "rev-vdW-DF2 relaxation of a slab in our DFT code (80 atoms): 40 s on 16 vCPUs (Intel Xeon).", "rev-vdW-DF2 single point on a slab in our DFT code, with a search for lower electronic states, 3 runs (80 to 87 atoms): 25 to 622 s each on 16 vCPUs (AMD EPYC, Intel Xeon).", "r²SCAN+rVV10 single point on a slab in our DFT code, with a search for lower electronic states, 2 runs (80 to 87 atoms): 138 to 243 s each on 16 vCPUs (AMD EPYC, Intel Xeon).", "optB88-vdW single point on a slab in our DFT code, with a search for lower electronic states, 2 runs (80 to 87 atoms): 48 to 71 s each on 16 vCPUs (AMD EPYC, Intel Xeon).", "RPBE single point on a slab in our DFT code, with a search for lower electronic states, 2 runs (80 to 87 atoms): 28 to 51 s each on 16 vCPUs (AMD EPYC, Intel Xeon).", "searches for saddles and their ends with a learned potential, and not DFT (87 atoms): 32 s on one shared H100.", "rev-vdW-DF2 force constants of an adsorbate by finite differences in our DFT code, 2 runs (87 atoms): 324 to 940 s each on 16 vCPUs (AMD EPYC, Intel Xeon)."]}